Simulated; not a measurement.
{"formula": "Sr4SbAsBr2", "space_group": "P2/m", "property": "relaxed structure and formation energy", "method": {"name": "r²SCAN+rVV10", "program": "dft"}, "notes": ["A learned potential took the relaxation's first steps, and DFT finished it. No distortion of lower symmetry was looked for, except any that an order of spins or orbitals brings, so the crystal may be unstable against one.", "The values with spin–orbit coupling rest on a further run, with no atom moved. All the others leave it out.", "The hull is built from a list of measured and predicted phases of these elements, in the same method. Most of those were relaxed by a learned potential and then loosely by DFT, which in a few left the potential's cell as it was.", "A label such as Sr1 counts that element's sites, in the structure's order.", "Our list of phases has no other structure of this formula, so none was compared.", "The gap in r²SCAN+rVV10 is typically 20 to 30% too narrow, by our tests."], "values": {"formation_energy_eV_per_atom": -1.764, "energy_above_hull_meV_per_atom": 35, "cohesive_energy_eV_per_atom": 3.84, "band_gap_eV": 1.28, "gap_is_direct": true, "least_direct_gap_eV": 1.28, "density_g_per_cm3": 4.27, "volume_Å3_per_atom": 34.37, "magnetic_order": "none", "formation_energy_with_spin_orbit_eV_per_atom": -1.763, "band_gap_with_spin_orbit_eV": 1.2, "least_direct_gap_with_spin_orbit_eV": 1.2, "dimensions_of_bonding": 3, "is_polar": false, "nearest_neighbours_Å": {"Sr–As": 3.08, "Sr–Sb": 3.18, "Sr–Br": 3.33}, "neighbours": {"Sr1": "2 As at 3.10 Å, 1 Sb at 3.20 Å and 3 Br (1 at 3.33 and 2 at 3.41 Å)", "Sr2": "1 As at 3.08 Å, 2 Sb at 3.18 Å and 3 Br (2 at 3.33 and 1 at 3.44 Å) [SrAsBr₃, with angles of 87, 89, 90 and 176°]", "Sb": "6 Sr (4 at 3.18 and 2 at 3.20 Å) [octahedron, angles 83 to 97°]", "As": "6 Sr (2 at 3.08 and 4 at 3.10 Å)", "Br1": "6 Sr (4 at 3.41 and 2 at 3.44 Å)", "Br2": "6 Sr at 3.33 Å"}, "lowest_mixture_of_other_formulas": [{"formula": "Sr5Sb3Br", "space_group": "P6_3/mcm", "share_of_atoms": 0.375, "formation_energy_eV_per_atom": -1.519, "structure_is_by_analogy": true}, {"formula": "Sr2AsBr", "space_group": "R-3m", "share_of_atoms": 0.333, "formation_energy_eV_per_atom": -1.848, "structure_is_from": "Alexandria"}, {"formula": "Sr3AsBr3", "space_group": "Pm-3m", "share_of_atoms": 0.292, "formation_energy_eV_per_atom": -2.103, "structure_is_by_analogy": true}], "energy_above_that_mixture_meV_per_atom": 35}, "structure": {"cell": {"a": 7.806, "b": 4.648, "c": 8.074, "beta": 110.2}, "sites": [["Sr", "2m", 0.2196, 0, 0.7311], ["Sr", "2n", 0.2234, 0.5, 0.2518], ["Sb", "1a", 0, 0, 0], ["As", "1f", 0, 0.5, 0.5], ["Br", "1e", 0.5, 0.5, 0], ["Br", "1g", 0.5, 0, 0.5]], "relaxed_in": "r²SCAN+rVV10", "before_relaxation": {"source": "a calculated one from the Alexandria database", "space_group": "P2/m", "cell": {"a": 7.979, "b": 4.68, "c": 8.148, "beta": 109.92}, "sites": [["Sr", "2m", 0.2157, 0, 0.7298], ["Sr", "2n", 0.2198, 0.5, 0.2511], ["Sb", "1a", 0, 0, 0], ["As", "1f", 0, 0.5, 0.5], ["Br", "1e", 0.5, 0.5, 0], ["Br", "1g", 0.5, 0, 0.5]]}}, "notes_on_the_results": {"notes": ["Through its 2 As and 3 Br, Sr1 shares edges with 8 Sr, and corners with 9 Sr (Sr–As/Br–Sr 86 to 180°). Through its 1 As and 3 Br, Sr2 shares edges with 5 Sr, and corners with 10 Sr (Sr–As/Br–Sr 86 to 180°). That count leaves out Sb.", "The formation energy is relative to fcc Sr (ferromagnetic in r²SCAN+rVV10, unlike the real metal; the moments lower that metal by about 8 meV per Sr atom), rhombohedral Sb, grey As and solid Br₂.", "No moments survive from a start with parallel spins.", "The band gap is direct, at Γ."], "on_the_method": {"known_error": "On compounds with a large volume per atom in our tests, it missed measured formation enthalpies by 0.06 eV per atom and volumes by 1.7% on average. Its competing phases and elements may have used any of our builds. Put on one zero, their energies agreed within 0.13 meV per atom in nine of ten, but about one magnetic run in fifty ended in another state."}}, "run_times": {"relaxation_and_ground_state": ["The learned potential PET-MAD, first guess at the structure, which DFT may not use (8 atoms): 15 s on 4 vCPUs (AMD EPYC).", "r²SCAN+rVV10 single point, 3 runs (8 atoms): from 11 s (24 k-points) to 27 s (128 k-points) on 4 vCPUs (Intel Xeon), summing to 58 s.", "r²SCAN+rVV10 relaxation (8 atoms, 32 k-points, 5 steps): 25 s on 4 vCPUs (Intel Xeon).", "r²SCAN+rVV10 single point with band energies (8 atoms, 36 k-points, bands at 96 k-points): 8 s on 16 vCPUs (Intel Xeon).", "r²SCAN+rVV10 single point with band energies (8 atoms, 36 k-points, bands at 18 k-points): 17 s on 4 vCPUs (Intel Xeon).", "r²SCAN+rVV10+SOC single point with band energies (8 atoms, 24 k-points, bands at 12 k-points): 6 s on 16 vCPUs (AMD EPYC).", "Together these used 11 vCPU-minutes."]}}